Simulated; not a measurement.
{"formula": "InAlO3", "space_group": "R-3", "property": "refractive index and optical absorption", "method": {"name": "r²SCAN by independent particles, moved to HSE06's gap, without excitons, local fields, phonons or spin–orbit coupling", "program": "dft", "known_error": "In our tests on 54 crystals with direct gaps over 1.2 eV, it missed the refractive index measured below the gap by 3% on average, while Abbe numbers were about a quarter too high, and absorption near the edge was often only half the measured."}, "notes": ["Coordinates of k are in the reciprocal axes of the conventional cell.", "The remaining notes are on the crystal's structure and ground state.", "The gap in r²SCAN is typically 20 to 30% too narrow, by our tests."], "caution": "The crystal's structure or ground state is in some doubt; see the notes after the results.", "structure": {"cell": {"a": 5.095, "c": 14.016}, "sites": [["In", "6c", 0, 0, 0.1362], ["Al", "6c", 0, 0, 0.3457], ["O", "18f", 0.0175, 0.3839, 0.9243]], "relaxed_in": "r²SCAN", "starting_structure": "a calculated one from the Open Quantum Materials Database"}, "values": {"refractive_index_at_long_wavelengths": 1.88, "electronic_permittivity": 3.54, "refractive_index_at_589_nm": 1.91, "refractive_index_at_589_nm_by_polarisation": {"across c": 1.91, "along c": 1.92}, "birefringence_at_long_wavelengths": 0.008, "birefringence_at_589_nm": 0.011, "abbe_number": 41, "onset_of_direct_absorption_at_1_per_μm_eV": 4.54, "onset_above_band_gap_eV": 0.21, "onset_of_direct_absorption_at_10_per_μm_eV": 5.25, "direct_absorption_at_589_nm_per_μm": 0, "efficiency_of_an_ideal_solar_cell_0.5_μm_thick_by_direct_absorption_percent": 0.0}, "ground_state": {"method": "r²SCAN", "program": "dft", "energy_above_hull_meV_per_atom": 60, "magnetic_order": "none"}, "notes_on_the_results": {"notes": ["Every transition is moved up by 0.99 eV, which makes the least direct gap 4.54 eV, as in HSE06. The band gap in HSE06 is 4.33 eV, and without phonons nothing is absorbed between the two.", "The transition across r²SCAN's least direct gap, at a point near k = (0.04, 0, 0.02), is allowed: its Kane energy 2|p|²/m is 2.07 eV, as a mean over polarisations (0.68 across c and 4.9 along c). Another strong transition lies only 0.06 eV higher, and isn't counted.", "The polarisations' onsets lie close together: their spread, from where one reaches 1 per μm to where all do, is 0.01 eV.", "Up to 12 eV, the mean ε₂, smoothed, has peaks of 3.2 at 8.1 eV, 3.7 at 10.1 eV and 3.7 at 11.3 eV.", "The onsets share the error of HSE06's gap. In our tests on crystals other than halides to which it gave 4 to 6 eV, HSE06 missed 14 measured band gaps by 0.4 eV on average, nearly always too narrow, and 28 edges of absorption by as much, either way.", "The remaining notes are on the crystal's structure and ground state.", "Another structure of this formula, one from the Materials Project in space group P6_3/mmc, lies 28 meV per atom below the crystal."]}, "run_times": {"this_property": ["HSE06 single point with band energies (10 atoms, 4×4×4 k-mesh, bands at 2 k-points): 11 s on 16 vCPUs (AMD EPYC).", "r²SCAN single point with independent-particle optics, 2 runs (10 atoms, 196 k-points): 7 s (1 k-point for the optics, 17 empty bands) and 99 s (26 empty bands) on 4 vCPUs (AMD EPYC).", "Together these used 10 vCPU-minutes."]}}